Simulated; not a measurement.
{"formula": "Ce6Ni6P17", "space_group": "I-43m", "property": "electric field gradients and quadrupole couplings", "method": {"name": "r²SCAN", "program": "our DFT code", "known_error": "In our tests on 74 crystals, none a known magnet or with a U, 83 quadrupole couplings lay typically 10% from the measured ones, but small ones can be far off, and in four salts with nearly degenerate d orbitals Fe's Mössbauer splittings were mostly 1.6 to 3 times too large."}, "notes": ["The gradients are for atoms at rest. Vzz is the tensor's principal value of largest size. A coupling is the size of eQVzz/h, for the isotope's tabulated quadrupole moment Q (Stone, IAEA, INDC(NDS)-0833, 2021). A site's number counts its element's sites in the structure's order.", "Spin–orbit coupling is left out, which can move the gradients at and beside Ce. In our tests it moved some heavy elements' by next to nothing, and Bi's in Bi₂Se₃ by over half.", "The gradient at Ni is less sure than the known error says. In our repeats of gradients over 0.3 × 10²¹ V/m² that passed our other checks, our DFT code's and VASP's sizes differed by over a quarter at 17 of 48 sites of Ni and 12 of 44 of Ir, against 4% of all others.", "The remaining notes are on the crystal's structure and ground state.", "r²SCAN leaves the 4f electron of trivalent Ce at the Fermi level, which can make an insulator a metal. A partly filled 4f shell has several states in r²SCAN, and a calculation can end in one that is up to 0.1 eV per atom above the lowest.", "r²SCAN can give a metal moments that are too large, or that the real one lacks, and can choose the wrong order."], "caution": "Some of these results are doubtful; see the notes after them.", "values": {"sites": {"Ce": {"Vzz_1e21_V_per_m2": null}, "Ni": {"Vzz_1e21_V_per_m2": -3.3, "asymmetry": 0.02, "Vzz_axis": "along ⟨100⟩", "isotope": "61Ni", "quadrupole_coupling_size_MHz": 12.9, "highest_NQR_line_MHz": 6.46}, "P1": {"Vzz_1e21_V_per_m2": null}, "P2": {"Vzz_1e21_V_per_m2": -4.59, "asymmetry": 0.01}, "P3": {"Vzz_1e21_V_per_m2": 8.47, "asymmetry": 0.37}}}, "structure": {"cell": {"a": 10.101}, "sites": [["Ce", "12e", 0.2896, 0, 0], ["Ni", "12d", 0.25, 0.5, 0], ["P", "2a", 0, 0, 0], ["P", "8c", 0.213, 0.213, 0.213], ["P", "24g", 0.2001, 0.2001, 0.4323]], "relaxed_in": "r²SCAN", "starting_structure": "a calculated one from the Materials Project"}, "ground_state": {"method": "r²SCAN", "program": "our DFT code", "energy_above_hull_meV_per_atom": 3, "magnetic_order": "ferrimagnetic", "kind_of_order_is_decided_in_this_method": false}, "notes_on_the_results": {"notes": ["In 10²¹ V/m², Vzz comes out as +2.55 (asymmetry 0.41) at Ce. That isn't given as a value, since the f shell may be partly filled, and this calculation can't be relied on for which of its orbitals are filled.", "In 10²¹ V/m², Vzz comes out as −0.22 (asymmetry 0.04) at P1. That isn't given as a value, since it changes much with the k-points.", "At Ni, a coarser mesh of k-points changes the gradient by 8%.", "Among the atoms of Ni, Vzz lies along 3 different directions.", "At P2 and P3, a coarser mesh of k-points may change the gradient by up to a quarter, or by 0.04 × 10²¹ V/m² where it is small.", "The gradients are those of the magnetic state, whose order, uneven filling of the orbitals or slight distortion can give a site a gradient or an asymmetry that the structure's symmetry forbids. Where it makes a site's atoms differ, the largest is given. Vzz runs from −3.30 to −3.04 at Ni and from +2.45 to +2.55 at Ce. An NQR line leaves out the hyperfine field of that order, which would split it.", "The remaining notes are on the crystal's structure and ground state.", "The magnetic order is undecided, since the lowest states are too close to rank with confidence."]}, "run_times": {"this_property": ["Our DFT code, r²SCAN single point with electric field gradients, with its SCF unconverged, 2 runs (29 atoms, spin-polarised): 11 min (105 k-points) and 20 min (192 k-points) on 16 vCPUs (AMD EPYC).", "Our DFT code, r²SCAN single point with electric field gradients, 2 runs (29 atoms, spin-polarised): 14 min (192 k-points) and 21 min (105 k-points) on 16 vCPUs (AMD EPYC).", "Our DFT code, r²SCAN single point, with its SCF unconverged (29 atoms, 192 k-points, spin-polarised): 19 min on 16 vCPUs (AMD EPYC).", "Our DFT code, r²SCAN single point (29 atoms, 192 k-points, spin-polarised): 28 min on 32 vCPUs (AMD EPYC).", "Together these used 38 vCPU-hours."]}}